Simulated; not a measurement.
{"formula": "C16H18BrNO4", "space_group": "P2_1", "property": "band gap", "method": {"name": "HSE06, without phonons or spin–orbit coupling, but for the values that name the coupling", "program": "dft", "known_error": ""}, "notes": ["Coordinates of k are in the reciprocal axes of the conventional cell."], "values": {"band_gap_eV": 3.34, "gap_type": "direct", "valence_top_at": "zone-boundary point k = (0.5, 0, 0)", "conduction_bottom_at": "zone-boundary point k = (0.5, 0, 0)", "least_direct_gap_eV": 3.34, "band_gap_with_spin_orbit_eV": 3.33}, "structure": {"cell": {"a": 7.819, "b": 5.991, "c": 16.76, "beta": 99.35}, "sites": [["C", "2a", 0.0191, 0, 0.1945], ["C", "2a", 0.025, 0.9605, 0.3433], ["C", "2a", 0.0421, 0.1332, 0.3999], ["C", "2a", 0.0812, 0.5503, 0.8915], ["C", "2a", 0.0926, 0.4823, 0.7377], ["C", "2a", 0.1008, 0.3526, 0.9492], ["C", "2a", 0.1214, 0.7656, 0.3623], ["C", "2a", 0.1396, 0.1961, 0.2121], ["C", "2a", 0.1499, 0.1125, 0.4744], ["C", "2a", 0.1982, 0.1529, 0.9206], ["C", "2a", 0.2226, 0.284, 0.7476], ["C", "2a", 0.2295, 0.7417, 0.4361], ["C", "2a", 0.2418, 0.9157, 0.4912], ["C", "2a", 0.359, 0.2246, 0.8914], ["C", "2a", 0.3698, 0.2954, 0.8166], ["C", "2a", 0.4123, 0.3424, 0.2018], ["H", "2a", 0.0279, 0.7956, 0.0425], ["H", "2a", 0.0124, 0.6803, 0.9192], ["H", "2a", 0.0296, 0.787, 0.6141], ["H", "2a", 0.0965, 0.8481, 0.1932], ["H", "2a", 0.1136, 0.6296, 0.3193], ["H", "2a", 0.1155, 0.0708, 0.8703], ["H", "2a", 0.1602, 0.2472, 0.5181], ["H", "2a", 0.1491, 0.1302, 0.7516], ["H", "2a", 0.1684, 0.4101, 1.0079], ["H", "2a", 0.1652, 0.6387, 0.7375], ["H", "2a", 0.2072, 0.6236, 0.8867], ["H", "2a", 0.2276, 0.031, 0.9691], ["H", "2a", 0.2772, 0.2755, 0.6917], ["H", "2a", 0.3032, 0.59, 0.4502], ["H", "2a", 0.3619, 0.4506, 0.1513], ["H", "2a", 0.4179, 0.4357, 0.258], ["H", "2a", 0.4931, 0.3616, 0.8056], ["H", "2a", 0.4611, 0.7779, 0.8051], ["O", "2a", 0.0924, 0.3822, 0.2274], ["O", "2a", 0.3017, 0.1501, 0.2018], ["O", "2a", 0.3434, 0.7652, 0.0687], ["O", "2a", 0.4939, 0.2422, 0.024], ["N", "2a", 0.486, 0.7461, 0.0475], ["Br", "2a", 0.3885, 0.8771, 0.5928]], "relaxed_in": "r²SCAN+rVV10", "starting_structure": "a measured one from the Crystallography Open Database"}, "ground_state": {"method": "r²SCAN+rVV10", "program": "dft", "energy_above_hull_meV_per_atom": 297, "band_gap_eV": 2.49, "magnetic_order": "none"}, "notes_on_the_results": {"notes": ["The valence bands are as high at the zone-boundary point k = (0.5, 0, −0.5), to within 0.01 eV.", "The gap with spin–orbit coupling is HSE06's, less the 0.01 eV that the coupling takes from the gap in r²SCAN on this structure.", "The remaining notes are on the crystal's structure and ground state.", "Its volume ends 7% smaller than in the measured structure from which it began. The calculation leaves out thermal and zero-point expansion."]}, "run_times": {"this_property": ["HSE06 single point with band energies (80 atoms, 12 k-points, bands at 6 k-points): 59 s on 32 vCPUs (Intel Xeon).", "r²SCAN single point, 2 runs (80 atoms): 9 s (12 k-points) and 76 s (60 k-points) on 16 vCPUs.", "r²SCAN single point with band energies, 3 runs (80 atoms, 12 k-points): from 15 s (bands at 11 k-points) to 33 s (bands at 42 k-points) on 16 vCPUs (AMD EPYC), summing to 70 s.", "r²SCAN+SOC single point with band energies (80 atoms, 12 k-points, with a search for the band edges over many further k-points): 3.0 min on 16 vCPUs (AMD EPYC).", "Together these used 2.0 vCPU-hours.", "Of these, the runs added for a study of the band edges with spin–orbit coupling (methods run: r²SCAN, r²SCAN+SOC) used 89 vCPU-minutes.", "A calculation may also rest on runs that weren't added for it."]}}